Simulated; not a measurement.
{"formula": "ZrCl3", "space_group": "P6_3/mcm", "property": "formation and cohesive energy", "units": {"formation energy": "eV per atom", "cohesive energy": "eV per atom"}, "notes": ["These energies are for 0 K, without zero-point motion, and without spin–orbit coupling unless their method names it.", "The starting structure is a calculated one from the Materials Project, with 8 atoms in the primitive cell.", "This is the usual hexagonal ZrCl₃. We have no sound measured structure of a monoclinic one.", "Each ground state has the lowest of a few collinear magnetic orders, which needn't be the real crystal's.", "A method without structure_from relaxed the crystal itself. Its time sums all of its runs on this crystal, with any search of magnetic orders. A method with structure_from starts from that ground state, whose runs its time leaves out, and so does one with relaxed_again_from, which then relaxes the crystal by its own method. Runs on elements and free atoms, which many crystals share, are mostly left out too. Machines differ, so like runs' times can differ severalfold. K-points are counted before symmetry."], "caution": "Some of these results are doubtful; see the notes after them.", "calculated": {"learned potentials": [{"method": "MACE-MPA-0 (a learned potential that was trained on PBE), at its own relaxed structure and not DFT's", "program": "UPET 0.3.1; MACE 0.3.16; ASE 3.30", "notes": ["The ground state's runs didn't search the filling of the open d or f shell, so a state of lower energy, perhaps with a gap, may have been missed."], "values": {"formation energy": -1.76}, "vCPU_hours": 0.48, "longest_run": "The learned potentials MACE-MPA-0, PET-MAD, PET-OMat and PET-OMATPES, relaxation in each (30 atoms): 52 s on 4 vCPUs (AMD EPYC)", "time_is_shared_with": ["PET-OMATPES", "PET-OMat"]}, {"method": "PET-OMat (a learned potential that was trained on PBE), at its own relaxed structure and not DFT's", "program": "UPET 0.3.1; MACE 0.3.16; ASE 3.30", "notes": ["The ground state's runs didn't search the filling of the open d or f shell, so a state of lower energy, perhaps with a gap, may have been missed."], "values": {"formation energy": -1.75}, "vCPU_hours": 0.48, "longest_run": "The learned potentials MACE-MPA-0, PET-MAD, PET-OMat and PET-OMATPES, relaxation in each (30 atoms): 52 s on 4 vCPUs (AMD EPYC)", "time_is_shared_with": ["PET-OMATPES", "MACE-MPA-0"]}, {"method": "PET-OMATPES (a learned potential that was trained on r²SCAN), at its own relaxed structure and not DFT's", "program": "UPET 0.3.1; MACE 0.3.16; ASE 3.30", "notes": ["The ground state's runs didn't search the filling of the open d or f shell, so a state of lower energy, perhaps with a gap, may have been missed."], "values": {"formation energy": -2.052}, "vCPU_hours": 0.48, "longest_run": "The learned potentials MACE-MPA-0, PET-MAD, PET-OMat and PET-OMATPES, relaxation in each (30 atoms): 52 s on 4 vCPUs (AMD EPYC)", "time_is_shared_with": ["PET-OMat", "MACE-MPA-0"]}], "the local density approximation": [{"method": "LDA", "program": "our DFT code", "notes": ["Its PAW files were made for PBE, and in tests two programs' LDA formation energies typically differed by 0.01 eV per atom, and by 0.02 in oxides."], "values": {"formation energy": -1.984}, "magnetic_order": "none", "vCPU_hours": 0.092, "longest_run": "Our DFT code, LDA single point (16 atoms, 108 k-points, spin-polarised, light settings): 10 s on 4 vCPUs (AMD EPYC)"}], "GGAs": [{"method": "BLYP", "program": "our DFT code", "caution": "Some of these results are doubtful; see the notes after them.", "values": {"formation energy": -1.884}, "magnetic_order": "none", "vCPU_hours": 3.0, "longest_run": "Our DFT code, BLYP relaxation (8 atoms, 1,728 k-points, 28 steps): 21 min on 4 vCPUs (Intel Xeon)"}, {"method": "PBE", "program": "VASP 6.6.1", "caution": "Some of these results are doubtful; see the notes after them.", "values": {"formation energy": -1.815}, "magnetic_order": "none"}, {"method": "PBE", "program": "our DFT code", "caution": "Some of these results are doubtful; see the notes after them.", "values": {"formation energy": -1.82}, "magnetic_order": "none", "vCPU_hours": 2.1, "longest_run": "Our DFT code, PBE single point (16 atoms, 400 k-points, spin-polarised, light settings): 71 s on 16 vCPUs (Intel Xeon)"}, {"method": "PBEsol", "program": "our DFT code", "values": {"formation energy": -1.842}, "magnetic_order": "none", "vCPU_hours": 0.31, "longest_run": "Our DFT code, PBEsol relaxation (8 atoms, 576 k-points, spin-polarised, 6 steps): 27 s on 16 vCPUs (Intel Xeon)"}, {"method": "PBEsol", "program": "VASP 6.6.1", "values": {"formation energy": -1.835}, "magnetic_order": "none"}, {"method": "revPBE", "program": "our DFT code", "caution": "Some of these results are doubtful; see the notes after them.", "values": {"formation energy": -1.761}, "magnetic_order": "none", "vCPU_hours": 2.0, "longest_run": "Our DFT code, revPBE relaxation (8 atoms, 1,728 k-points, 17 steps): 7.1 min on 4 vCPUs (Intel Xeon)"}, {"method": "RPBE", "program": "our DFT code", "caution": "Some of these results are doubtful; see the notes after them.", "values": {"formation energy": -1.769}, "magnetic_order": "none", "vCPU_hours": 1.2, "longest_run": "Our DFT code, RPBE relaxation (8 atoms, 1,728 k-points, 10 steps): 4.9 min on 4 vCPUs (Intel Xeon)"}], "GGAs with dispersion forces": [{"method": "BEEF-vdW", "program": "VASP 6.6.1", "values": {"formation energy": -1.903}, "magnetic_order": "none"}, {"method": "optB86b-vdW", "program": "VASP 6.6.1", "values": {"formation energy": -1.975}, "magnetic_order": "none"}, {"method": "optB88-vdW", "program": "VASP 6.6.1", "values": {"formation energy": -2.02}, "magnetic_order": "none"}, {"method": "PBE+D3", "program": "our DFT code", "values": {"formation energy": -1.876}, "magnetic_order": "none", "vCPU_hours": 0.29, "longest_run": "Our DFT code, PBE+D3 relaxation (8 atoms, 8×8×8 k-mesh, spin-polarised, 5 steps): 17 s on 16 vCPUs (AMD EPYC)"}, {"method": "rev-vdW-DF2", "program": "VASP 6.6.1", "values": {"formation energy": -1.939}, "magnetic_order": "none"}, {"method": "revPBE+D3", "program": "our DFT code", "values": {"formation energy": -1.86}, "magnetic_order": "none", "vCPU_hours": 1.5, "longest_run": "Our DFT code, revPBE+D3 single point (16 atoms, 864 k-points, spin-polarised, light settings): 3.4 min on 4 vCPUs (Intel Xeon)"}, {"method": "rVV10", "program": "VASP 6.6.1", "values": {"formation energy": -1.948}, "magnetic_order": "none"}, {"method": "vdW-DF-cx", "program": "VASP 6.6.1", "values": {"formation energy": -1.93}, "magnetic_order": "none"}, {"method": "vdW-DF2", "program": "VASP 6.6.1", "values": {"formation energy": -2.027}, "magnetic_order": "none"}, {"method": "vdW-DF3-opt2", "program": "VASP 6.6.1", "values": {"formation energy": -1.965}, "magnetic_order": "none"}], "meta-GGAs": [{"method": "LAK", "program": "VASP 6.6.1", "values": {"formation energy": -2.136}, "magnetic_order": "antiferromagnetic"}, {"method": "MS2", "program": "VASP 6.6.1", "values": {"formation energy": -1.903}, "magnetic_order": "antiferromagnetic, too faint to trust"}, {"method": "revTPSS", "program": "VASP 6.6.1", "notes": ["In our tests this functional took one or more elements, which it isn't run on, to energies that seem too low by over 0.1 eV per atom. A compound could do the same."], "caution": "Some of these results are doubtful; see the notes after them.", "values": {"formation energy": -1.818}, "magnetic_order": "none"}, {"method": "r²SCAN", "program": "our DFT code", "notes": ["Its formation energy is from ω-Zr (space group P6/mmm, lower in r²SCAN than its usual form) and Cl₂ molecules."], "values": {"formation energy": -2.056, "cohesive energy": 4.45}, "magnetic_order": "antiferromagnetic, too faint to trust", "vCPU_hours": 2.9, "longest_run": "Our DFT code, r²SCAN single point (16 atoms, 900 k-points, spin-polarised, light settings): 4.5 min on 16 vCPUs (Intel Xeon)"}, {"method": "r²SCAN", "program": "VASP 6.6.1", "notes": ["Its formation energy is from ω-Zr (space group P6/mmm, lower in r²SCAN than its usual form) and Cl₂ molecules."], "values": {"formation energy": -2.05, "cohesive energy": 4.43}, "magnetic_order": "antiferromagnetic, too faint to trust"}, {"method": "r²SCAN+D3", "program": "our DFT code", "values": {"formation energy": -2.096}, "magnetic_order": "antiferromagnetic, too faint to trust", "vCPU_hours": 2.7, "longest_run": "Our DFT code, r²SCAN+D3 relaxation (8 atoms, 3,072 k-points, 2 steps): 3.5 min on 4 vCPUs (Intel Xeon)"}, {"method": "r²SCAN+D4", "program": "our DFT code", "values": {"formation energy": -2.106}, "magnetic_order": "antiferromagnetic, too faint to trust", "vCPU_hours": 2.6, "longest_run": "Our DFT code, r²SCAN+D4 relaxation (8 atoms, 3,072 k-points, 3 steps): 3.4 min on 4 vCPUs (Intel Xeon)"}, {"method": "r²SCAN+rVV10", "program": "our DFT code", "notes": ["Its formation energy is from ω-Zr (space group P6/mmm, lower in r²SCAN+rVV10 than its usual form) and Cl₂ molecules."], "values": {"formation energy": -2.11, "cohesive energy": 4.59}, "magnetic_order": "antiferromagnetic, too faint to trust", "vCPU_hours": 3.1, "longest_run": "Our DFT code, r²SCAN+rVV10 single point with band energies (8 atoms, 1,728 k-points, bands at 51 k-points, spin-polarised): 6.2 min on 4 vCPUs (Intel Xeon)"}, {"method": "r²SCAN-L", "program": "VASP 6.6.1", "notes": ["In our tests this functional took one or more elements, which it isn't run on, to energies that seem too low by over 0.1 eV per atom. A compound could do the same."], "values": {"formation energy": -1.988}, "magnetic_order": "none"}], "hybrid functionals": [{"method": "B3LYP", "program": "our DFT code", "caution": "Some of these results are doubtful; see the notes after them.", "values": {"formation energy": -2.013}, "magnetic_order": "antiferromagnetic, undecided", "vCPU_hours": 15, "longest_run": "Our DFT code, B3LYP relaxation (8 atoms, 4×4×4 k-mesh, spin-polarised, 20 steps): 19 min on 16 vCPUs (AMD EPYC)"}, {"method": "HSE06", "program": "our DFT code", "caution": "Some of these results are doubtful; see the notes after them.", "values": {"formation energy": -1.955}, "magnetic_order": "antiferromagnetic, undecided", "vCPU_hours": 4.0, "longest_run": "Our DFT code, HSE06 relaxation (8 atoms, 4×4×4 k-mesh, spin-polarised, 9 steps): 5.8 min on 16 vCPUs (AMD EPYC)"}, {"method": "HSE06+D3", "program": "our DFT code", "values": {"formation energy": -1.99}, "magnetic_order": "antiferromagnetic, undecided", "vCPU_hours": 5.4, "longest_run": "Our DFT code, HSE06+D3 relaxation (8 atoms, 4×4×4 k-mesh, spin-polarised, 6 steps): 4.1 min on 16 vCPUs (AMD EPYC)"}, {"method": "HSEsol", "program": "our DFT code", "values": {"formation energy": -1.972}, "magnetic_order": "antiferromagnetic, undecided", "vCPU_hours": 5.4, "longest_run": "Our DFT code, HSEsol relaxation (8 atoms, 4×4×4 k-mesh, spin-polarised, 8 steps): 7.2 min on 16 vCPUs (AMD EPYC)"}, {"method": "PBE0", "program": "our DFT code", "caution": "Some of these results are doubtful; see the notes after them.", "values": {"formation energy": -1.96}, "magnetic_order": "antiferromagnetic, undecided", "vCPU_hours": 4.8, "longest_run": "Our DFT code, PBE0 relaxation (8 atoms, 4×4×4 k-mesh, spin-polarised, 9 steps): 4.3 min on 16 vCPUs (AMD EPYC)"}, {"method": "r²SCAN0", "program": "our DFT code", "values": {"formation energy": -2.125}, "magnetic_order": "antiferromagnetic, undecided", "vCPU_hours": 2.9, "longest_run": "Our DFT code, r²SCAN0 relaxation (8 atoms, 4×4×4 k-mesh, spin-polarised, 5 steps): 2.1 min on 16 vCPUs (AMD EPYC)"}, {"method": "r²SCANh", "program": "our DFT code", "values": {"formation energy": -2.083}, "magnetic_order": "antiferromagnetic, undecided", "vCPU_hours": 2.5, "longest_run": "Our DFT code, r²SCANh relaxation (8 atoms, 4×4×4 k-mesh, spin-polarised, 4 steps): 2.0 min on 16 vCPUs (AMD EPYC)"}]}, "without_a_value": [{"methods": ["AM05 in VASP"], "why": "It gave no result. The electrons did not reach self-consistency."}, {"methods": ["OFR2 in VASP"], "why": "Our set-up doesn't run it."}], "notes_on_the_results": {"notes_on_several_methods": [{"methods": ["BLYP", "revPBE", "revTPSS", "B3LYP"], "note": "Its relaxation moved far from the starting structure, so its bonding may differ from the real crystal's."}, {"methods": ["BLYP", "PBE", "revPBE", "RPBE", "revTPSS", "B3LYP", "HSE06", "PBE0"], "note": "Its layers, chains or molecules are all but unbound in this functional, so its volume probably depends on where the relaxation stopped."}]}}